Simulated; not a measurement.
{"material": "amorphous SiO₂/largely crystalline HfO₂ with an oxide layer of 75% Al and 25% B", "family": "dipole layers between amorphous silica and largely crystalline hafnia", "design": {"dopant": "Al", "codopant": "B", "share": 25}, "added_cations_1e14_per_cm2": {"Al": 5.44, "B": 1.81}, "method": "Learned potentials made this structure. NEP89 quenched the two films, and PET-MAD relaxed them, and then, with every mass set to 25 u, melted the middle of the stack at 5000 K, held it at 3200 K for 4.5 ps, cooled it to 1400 K in 9 ps and then to 100 K, and relaxed it. r²SCAN at 500 eV (PAW, Γ point, dipole correction) then relaxed it for up to 12 steps, towards 0.12 eV/Å. Atoms tagged 0 stayed where the potentials put them, and those tagged 2 moved as one body. The undoped stacks' and crystalline oxides' values were calculated beforehand in the DFT code, with the same PAW files. A threshold shift is the vacuum step of a blank, which is the same stack with a layer of HfO₂, less this stack's.", "check_against_measurements": "This method missed its check: for six elements, differences between mean shifts were 0.32 V off, where 0.25 was allowed and predicting no change gives 0.44. That supports a large change's direction, and not its size. The other quantities are unchecked. Measured with Al alone, in other stacks: +40 mV for each 10¹⁴/cm² (Suarez-Segovia et al., IEEE Electron Device Letters), and +0.12 V for 0.56 nm of its oxide (Zheng et al., IEEE Transactions on Electron Devices, 2022). No measured shift was compared for B.", "limits": "There is no silicon channel, gate metal or fixed charge, and the layer was put at the interface by hand. The potentials have no explicit long-range electrostatics. PET-MAD's energies favour large dipoles more than r²SCAN's do, so it probably exaggerates differences between layers. The slab's free faces can set its gap. The melt's height is fixed by an assumed volume for each oxide, which the added thickness mostly repeats.", "note": "This is one small glass. Its step scatters from glass to glass by 0.6 to 1.2 V, depending on the layer, so only the mean of many is a prediction. A state's shares are as the DFT code divides it among the atoms, and another division would give other shares.", "zero_of_the_shifts": "The blank only adds HfO₂ to HfO₂, which should shift nothing, yet its vacuum step lies 0.26 ± 0.05 V from that of the stack with no layer, for an unknown cause. So the zero of these shifts is unsure by about that much, and those from the blank were mostly more negative than the measured ones.", "threshold_shift_of_all_cells_V": {"mean": 0.13, "standard_error": 0.077, "cells": 128, "mean_from_the_stack_with_no_layer": 0.394}, "r2SCAN": {"vacuum_step_hafnia_less_silica_eV": -1.672, "slab_gap_eV": 4.282, "highest_filled_state_shares": {"O": 0.96, "Si": 0.02, "Hf": 0.0, "Al": 0.02, "B": 0.0}, "lowest_empty_state_shares": {"O": 0.4, "Si": 0.0, "Hf": 0.6, "Al": 0.0, "B": 0.0}, "threshold_shift_V": -0.153, "largest_force_left_eV_per_angstrom": 0.12, "dopants": {"Al": {"effective_coordination_number": 4.04, "oxygen_bond_angstrom": 1.774, "share_of_its_oxygens_on_Si": 0.36, "share_of_its_oxygens_on_Hf": 0.68}, "B": {"effective_coordination_number": 2.88, "oxygen_bond_angstrom": 1.37, "share_of_its_oxygens_on_Si": 0.33, "share_of_its_oxygens_on_Hf": 0.67}}, "Si_O_Si_bridges": 42, "oxygens_on_one_Si": 12, "O_O_bonds": 0}, "structure_from_the_learned_potentials": {"cell_angstrom": [10.5, 10.5, 28.0], "elements": "O Si O O O O O O Si Si O O O Si O O O Si O O Si O O O Si Si O Si Si Si Si O O O O O O Si Si O Si O Si O O O O O Si Si O O O Si O O O Si O O Si O Si O O Si Si O O O O O Hf O O O Hf O O O O O O O O O Hf O Hf O O O O O O O Hf O O O O O Hf O Hf O O O Hf O Hf Hf Hf O O O Hf O Hf Hf O O O Hf Hf O Hf O Hf O O Hf O O O Hf O Hf Hf Hf O Hf O O Al O O O O O O Al Al Al O O Al O B Al B O O O", "tags": "11000011000111110101000110110001100010001001010111000100100101010110100021211122221122221212212211122111121222221212111121122122212211111212211111111111111111111111", "positions_angstrom": [[2.011, 4.035, 11.681], [0.919, 0.997, 9.142], [7.84, 9.416, 5.476], [8.157, 5.403, 7.265], [1.144, 0.239, 5.722], [3.814, 4.537, 5.463], [6.71, 9.025, 10.128], [6.899, 0.95, 9.433], [5.002, 1.686, 5.998], [2.759, 5.348, 6.426], [5.724, 2.92, 5.252], [5.691, 1.896, 12.746], [4.484, 10.405, 9.512], [3.302, 9.741, 10.38], [8.478, 5.667, 12.295], [5.708, 7.444, 11.848], [7.448, 3.324, 8.773], [8.689, 4.379, 11.363], [1.737, 1.59, 7.844], [0.43, 0.432, 14.878], [8.158, 5.497, 5.637], [0.932, 2.723, 5.524], [3.029, 6.828, 5.844], [9.107, 4.808, 9.802], [9.827, 8.719, 11.569], [9.995, 9.21, 8.528], [9.832, 8.552, 9.974], [0.889, 2.91, 11.702], [6.322, 9.556, 6.042], [4.019, 7.942, 6.46], [8.679, 4.283, 8.315], [4.915, 5.88, 9.93], [10.138, 10.186, 12.109], [1.177, 5.092, 6.324], [6.14, 9.698, 7.66], [0.122, 8.522, 5.48], [3.011, 0.994, 15.089], [4.744, 5.787, 8.322], [5.435, 4.437, 5.707], [9.903, 0.354, 8.578], [4.362, 6.97, 11.049], [5.652, 0.36, 5.381], [0.051, 3.935, 6.102], [4.81, 4.262, 12.329], [9.838, 3.474, 7.497], [5.252, 2.821, 10.145], [8.956, 8.503, 7.516], [1.889, 10.368, 9.912], [1.598, 1.53, 14.505], [6.208, 2.328, 8.932], [4.578, 7.365, 7.896], [5.369, 8.294, 5.628], [9.338, 4.465, 5.148], [6.709, 8.671, 11.684], [8.583, 6.984, 5.237], [2.973, 9.179, 6.369], [0.744, 2.116, 10.28], [1.333, 9.26, 6.326], [5.412, 1.902, 7.543], [3.622, 10.025, 11.974], [9.041, 8.372, 5.894], [3.507, 8.131, 10.277], [1.845, 1.586, 6.225], [1.579, 6.573, 19.058], [5.596, 4.886, 7.269], [5.755, 3.139, 11.712], [6.039, 10.13, 9.174], [3.397, 1.702, 5.815], [8.218, 8.427, 12.156], [3.217, 5.222, 8.008], [0.969, 8.95, 7.883], [6.674, 5.241, 5.008], [6.496, 7.73, 22.566], [9.297, 9.428, 19.427], [10.452, 5.991, 22.939], [5.442, 6.739, 15.038], [3.495, 7.193, 14.786], [9.326, 2.512, 19.328], [2.394, 9.487, 22.986], [5.198, 9.479, 22.935], [2.712, 4.232, 21.162], [10.493, 4.243, 20.976], [4.056, 9.361, 19.363], [3.974, 2.448, 19.278], [2.394, 5.982, 22.98], [7.968, 0.733, 21.175], [6.494, 0.73, 22.562], [7.64, 9.484, 22.992], [0.218, 3.879, 18.852], [10.499, 0.734, 20.979], [8.216, 0.945, 13.919], [10.444, 2.494, 22.93], [2.718, 0.732, 21.171], [10.45, 5.722, 14.653], [5.249, 7.724, 20.977], [7.971, 7.737, 21.181], [1.325, 4.912, 15.698], [4.415, 6.031, 18.814], [1.32, 1.934, 12.98], [5.242, 4.229, 20.97], [2.388, 2.486, 22.981], [3.842, 0.636, 17.31], [4.986, 0.634, 18.95], [9.928, 7.498, 17.01], [2.851, 2.375, 17.182], [0.001, 7.748, 20.986], [7.178, 4.651, 17.986], [7.965, 4.238, 21.169], [3.832, 5.981, 21.453], [7.635, 2.484, 22.981], [9.083, 5.987, 21.465], [1.244, 4.236, 22.559], [9.217, 6.835, 13.656], [5.247, 0.726, 20.974], [1.816, 8.29, 14.966], [5.197, 5.975, 22.931], [5.14, 8.069, 18.208], [4.207, 9.248, 14.143], [0.097, 7.852, 18.903], [8.525, 5.905, 17.315], [5.193, 2.482, 22.928], [0.804, 9.613, 17.842], [5.975, 0.447, 15.487], [1.25, 7.737, 22.569], [1.245, 0.736, 22.564], [2.024, 4.271, 17.837], [3.834, 9.483, 21.458], [7.64, 5.98, 22.99], [9.078, 2.487, 21.456], [4.376, 3.654, 16.965], [10.45, 9.495, 22.95], [3.829, 2.483, 21.451], [1.113, 2.033, 18.312], [7.82, 6.346, 15.297], [6.291, 9.811, 18.043], [10.04, 0.644, 18.639], [6.352, 1.924, 18.092], [6.49, 4.231, 22.558], [0.351, 9.016, 15.916], [9.087, 9.487, 21.47], [2.719, 7.735, 21.174], [5.513, 3.846, 18.528], [8.784, 0.571, 17.136], [9.314, 6.13, 19.227], [2.81, 5.841, 18.123], [10.037, 4.552, 17.091], [2.618, 6.342, 16.466], [9.386, 8.84, 14.549], [6.666, 7.166, 17.099], [2.764, 5.216, 14.296], [0.066, 7.545, 12.344], [6.552, 0.843, 13.781], [3.216, 4.822, 12.615], [7.054, 0.612, 16.994], [3.434, 6.561, 12.311], [7.32, 3.54, 11.491], [4.24, 10.251, 15.729], [9.913, 3.5, 11.986], [6.575, 6.782, 15.738], [9.566, 10.467, 13.732], [4.524, 9.692, 12.908], [1.522, 2.864, 15.524], [4.194, 8.574, 16.575], [5.974, 9.816, 12.689]]}, "structure_after_r2SCAN": {"cell_angstrom": [10.5, 10.5, 28.0], "elements": "O Si O O O O O O Si Si O O O Si O O O Si O O Si O O O Si Si O Si Si Si Si O O O O O O Si Si O Si O Si O O O O O Si Si O O O Si O O O Si O O Si O Si O O Si Si O O O O O Hf O O O Hf O O O O O O O O O Hf O Hf O O O O O O O Hf O O O O O Hf O Hf O O O Hf O Hf Hf Hf O O O Hf O Hf Hf O O O Hf Hf O Hf O Hf O O Hf O O O Hf O Hf Hf Hf O Hf O O Al O O O O O O Al Al Al O O Al O B Al B O O O", "tags": "11000011000111110101000110110001100010001001010111000100100101010110100021211122221122221212212211122111121222221212111121122122212211111212211111111111111111111111", "positions_angstrom": [[1.887, 4.06, 11.56], [0.887, 1.006, 9.111], [7.84, 9.416, 5.476], [8.157, 5.403, 7.265], [1.144, 0.239, 5.722], [3.814, 4.537, 5.463], [6.62, 8.995, 10.09], [6.85, 0.949, 9.466], [5.002, 1.686, 5.998], [2.759, 5.348, 6.426], [5.724, 2.92, 5.252], [5.616, 1.896, 12.67], [4.42, 10.4, 9.45], [3.244, 9.744, 10.328], [8.416, 5.677, 12.198], [5.598, 7.464, 11.846], [7.448, 3.324, 8.773], [8.636, 4.356, 11.329], [1.737, 1.59, 7.844], [0.37, 0.359, 14.741], [8.158, 5.497, 5.637], [0.932, 2.723, 5.524], [3.029, 6.828, 5.844], [9.107, 4.798, 9.796], [9.746, 8.719, 11.537], [9.995, 9.21, 8.528], [9.792, 8.533, 9.952], [0.803, 2.904, 11.617], [6.322, 9.556, 6.042], [4.019, 7.942, 6.46], [8.679, 4.283, 8.315], [4.892, 5.888, 9.93], [9.984, 10.203, 12.055], [1.177, 5.092, 6.324], [6.14, 9.698, 7.66], [0.122, 8.522, 5.48], [2.952, 0.864, 14.916], [4.744, 5.787, 8.322], [5.435, 4.437, 5.707], [9.903, 0.354, 8.578], [4.284, 6.972, 11.013], [5.652, 0.36, 5.381], [0.051, 3.935, 6.102], [4.718, 4.252, 12.252], [9.838, 3.474, 7.497], [5.206, 2.846, 10.086], [8.956, 8.503, 7.516], [1.832, 10.386, 9.908], [1.547, 1.429, 14.336], [6.202, 2.334, 8.917], [4.578, 7.365, 7.896], [5.369, 8.294, 5.628], [9.338, 4.465, 5.148], [6.635, 8.652, 11.639], [8.583, 6.984, 5.237], [2.973, 9.179, 6.369], [0.65, 2.15, 10.194], [1.333, 9.26, 6.326], [5.412, 1.902, 7.543], [3.574, 10.035, 11.913], [9.041, 8.372, 5.894], [3.437, 8.132, 10.238], [1.845, 1.586, 6.225], [1.464, 6.289, 18.899], [5.596, 4.886, 7.269], [5.687, 3.145, 11.653], [5.987, 10.14, 9.158], [3.397, 1.702, 5.815], [8.139, 8.387, 12.092], [3.217, 5.222, 8.008], [0.969, 8.95, 7.883], [6.674, 5.241, 5.008], [6.459, 7.534, 22.341], [9.25, 9.222, 19.21], [10.416, 5.796, 22.714], [5.34, 6.56, 14.903], [3.41, 7.069, 14.643], [9.285, 2.324, 19.116], [2.357, 9.292, 22.761], [5.162, 9.283, 22.71], [2.676, 4.036, 20.937], [10.456, 4.048, 20.751], [4.02, 9.193, 19.156], [3.94, 2.268, 19.061], [2.358, 5.786, 22.755], [7.932, 0.538, 20.95], [6.458, 0.535, 22.337], [7.604, 9.288, 22.767], [0.178, 3.697, 18.639], [10.463, 0.539, 20.754], [8.115, 0.952, 13.907], [10.408, 2.299, 22.705], [2.682, 0.537, 20.946], [10.38, 5.618, 14.503], [5.213, 7.529, 20.752], [7.934, 7.542, 20.956], [1.24, 4.788, 15.55], [4.339, 5.834, 18.645], [1.308, 1.878, 12.823], [5.205, 4.034, 20.744], [2.352, 2.291, 22.756], [3.755, 0.447, 17.134], [4.946, 0.461, 18.729], [9.886, 7.331, 16.792], [2.806, 2.204, 16.964], [-0.036, 7.553, 20.761], [7.12, 4.47, 17.74], [7.928, 4.043, 20.944], [3.796, 5.786, 21.228], [7.599, 2.288, 22.756], [9.046, 5.792, 21.24], [1.208, 4.04, 22.334], [9.164, 6.794, 13.58], [5.211, 0.53, 20.749], [1.745, 8.207, 14.846], [5.161, 5.779, 22.706], [5.092, 7.892, 18.024], [4.152, 9.097, 14.009], [0.05, 7.651, 18.692], [8.476, 5.72, 17.091], [5.157, 2.287, 22.703], [0.792, 9.425, 17.696], [5.879, 0.321, 15.342], [1.214, 7.542, 22.344], [1.209, 0.54, 22.339], [1.985, 4.077, 17.649], [3.798, 9.287, 21.233], [7.604, 5.785, 22.765], [9.042, 2.292, 21.231], [4.332, 3.475, 16.742], [10.414, 9.3, 22.725], [3.792, 2.288, 21.226], [1.061, 1.847, 18.09], [7.729, 6.214, 15.108], [6.25, 9.63, 17.83], [10.009, 0.459, 18.465], [6.322, 1.743, 17.876], [6.454, 4.036, 22.332], [0.279, 8.93, 15.783], [9.05, 9.292, 21.245], [2.683, 7.539, 20.949], [5.463, 3.668, 18.3], [8.764, 0.348, 16.948], [9.221, 5.959, 19.002], [2.74, 5.65, 17.956], [9.981, 4.359, 16.893], [2.524, 6.211, 16.33], [9.256, 8.807, 14.468], [6.604, 6.986, 16.938], [2.666, 5.102, 14.164], [0.02, 7.567, 12.31], [6.461, 0.831, 13.692], [3.118, 4.789, 12.49], [7.028, 0.432, 16.795], [3.339, 6.54, 12.255], [7.251, 3.548, 11.46], [4.167, 10.09, 15.577], [9.823, 3.444, 11.977], [6.485, 6.613, 15.58], [9.439, 10.446, 13.689], [4.472, 9.632, 12.817], [1.468, 2.748, 15.348], [4.124, 8.414, 16.415], [5.914, 9.823, 12.614]]}, "run_times": ["melt and quench of 2 cells with the learned potential PET-MAD, 64 runs (164 atoms): 2,180 to 7,327 s each on 4 vCPUs (AMD EPYC, Intel Xeon).", "r²SCAN relaxation, 128 runs (164 atoms): 112 to 1,046 s each on 16 vCPUs (AMD EPYC, Intel Xeon).", "HSE06 single point, 4 runs (164 atoms): 366 to 703 s each on 16 vCPUs (AMD EPYC)."]}